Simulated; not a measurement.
{"formula": "RbTc2F11", "space_group": "Ibam", "property": "Bader charges", "method": {"name": "r²SCAN, with Bader's analysis of the density", "program": "our DFT code", "known_error": "In our tests on over 100 crystals, our DFT code's and VASP's mean charges of an element differed by 0.01 e in the median, and by about 0.3 e at most, in perchlorates, where our DFT code's match a calculation with all the electrons."}, "notes": ["Sites are numbered by element in the order of the structure's list, and are given only where an element's atoms differ by 0.05 e or more.", "A Bader charge is not an oxidation state: in a salt it's usually smaller, and in an alloy it also counts how the atoms share the space.", "Our own script averages the atoms' charges, and gives any maximum of the density on a bond between two like atoms of a non-metal or metalloid to those atoms.", "The remaining notes are on the crystal's structure and ground state.", "r²SCAN can choose the wrong magnetic order, or give one to a crystal that really has none."], "caution": "The crystal's structure or ground state is in some doubt; see the notes after the results.", "values": {"mean_charges_e": {"Rb": 0.95, "Tc": 2.72, "F": -0.58}, "charges_of_unlike_sites_e": {"F1": -0.67, "F2": -0.57, "F3": -0.57, "F4": -0.58}, "mean_basin_volumes_Å3": {"Rb": 27.3, "Tc": 9.3, "F": 15.7}}, "structure": {"cell": {"a": 9.195, "b": 9.851, "c": 11.071}, "sites": [["Rb", "4a", 0, 0, 0.25], ["Tc", "8j", 0.1244, 0.3315, 0], ["F", "4d", 0.5, 0, 0], ["F", "8j", 0.2673, 0.6723, 0], ["F", "16k", 0.0064, 0.2586, 0.1188], ["F", "16k", 0.241, 0.4089, 0.118]], "relaxed_in": "r²SCAN", "starting_structure": "a calculated one from the Alexandria database"}, "ground_state": {"method": "r²SCAN", "program": "our DFT code", "energy_above_hull_meV_per_atom": 0, "magnetic_order": "antiferromagnetic"}, "notes_on_the_results": {"notes": ["The basins leave out 13% of the cell, where the density is under 0.001 electrons per bohr³.", "The remaining notes are on the crystal's structure and ground state.", "The crystal's relaxation moved far from the starting structure.", "Without a U, the gap in r²SCAN of a compound with moments on an open d shell can be several times too narrow."]}, "run_times": {"this_property": ["Our DFT code, r²SCAN single point with Bader charges (28 atoms, 96 k-points, spin-polarised): 93 s on 16 vCPUs (Intel Xeon)."]}}